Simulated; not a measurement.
{"formula": "AgBiS2", "space_group": "R-3m", "property": "orbital make-up of the electronic states", "method": {"name": "r²SCAN+rVV10, with Löwdin's projections of the states", "program": "our DFT code", "known_error": "In our tests on 61 crystals, our DFT code and VASP agreed within 0.05 eV on a centre and 1 point on a share nine times in ten, but another choice of orbitals often changes a share by 10 to 60% of itself, and typically moves a centre by 0.1 eV, or by 0.3 for an early metal's d and 0.7 for a metal's p."}, "notes": ["Our DFT code projects the states on free atoms' orbitals, made orthogonal by Löwdin's method, and our own script averages over energy, so counts and shares are approximate.", "A shell's centre is the mean energy of the middle 80% of its filled states, over all its element's atoms, and its marks are the means around their 10% and 90% points. Its count includes its share of the bonds, so a formally empty shell has one too.", "Energies are from the valence-band top, and states are counted down to −12 eV, or −17 for Bi 6s, Bi 6p and S 3p. A shell may have gaps between its marks, so its centre is a mean and needn't be a level. Weight in a distant band can pull a mark far out, and the centre too.", "The shares of the highest filled and the lowest empty state are means over any states that are degenerate with them. Those within 0.3 eV can differ, since a flatter band nearby can outweigh that state.", "The rest of the states lies in shells that aren't named, such as most elements' outer s, or in no orbital, as between the atoms. Most metals' empty p shells aren't projected on, so their neighbours' counts and shares take in part of that weight.", "These states are calculated without spin–orbit coupling, which would split Bi 6p.", "The remaining notes are on the crystal's structure and ground state.", "A crystal with this formula and space group has been made, but this one began from another, predicted structure, and needn't have the same arrangement of atoms.", "r²SCAN+rVV10 puts Cu's and Ag's filled d levels too high, so such a compound's gap is typically 0.6 to 1.1 eV too narrow, and can close.", "With spin–orbit coupling a gap in r²SCAN+rVV10 is usually too narrow, so it needn't be nearer the real one than the gap without."], "structure": {"cell": {"a": 4.104, "c": 23.031}, "sites": [["Ag", "3a", 0, 0, 0], ["Bi", "3b", 0, 0, 0.5], ["S", "6c", 0, 0, 0.1012]], "relaxed_in": "r²SCAN+rVV10", "starting_structure": "a calculated one from the Alexandria database"}, "values": {"filled_shells": {"Ag 4d": {"electrons_per_atom": 9.8, "centre_eV": -3.26, "lower_mark_eV": -4.5, "upper_mark_eV": -2.0}, "Bi 6s": {"electrons_per_atom": 2.0, "centre_eV": -9.79, "lower_mark_eV": -13.6, "upper_mark_eV": -2.0}, "Bi 6p": {"electrons_per_atom": 2.1, "centre_eV": null, "lower_mark_eV": null, "upper_mark_eV": -2.0}, "S 3p": {"electrons_per_atom": 4.8, "centre_eV": -2.41, "lower_mark_eV": -5.2, "upper_mark_eV": -0.5}}, "shares_within_0.3_eV_of_the_valence_band_top_percent": {"S 3p": 76, "Bi 6s": 12, "Ag 4d": 8, "the rest": 3}, "shares_within_0.3_eV_of_the_conduction_band_bottom_percent": {"Bi 6p": 64, "S 3p": 5, "Ag 4d": 2, "the rest": 29}, "shares_of_the_highest_filled_state_percent": {"S 3p": 77, "Bi 6s": 13, "Ag 4d": 8, "the rest": 2}, "shares_of_the_lowest_empty_state_percent": {"Bi 6p": 77, "S 3p": 3, "the rest": 19}}, "ground_state": {"method": "r²SCAN+rVV10", "program": "our DFT code", "energy_above_hull_meV_per_atom": 101, "magnetic_order": "none"}, "notes_on_the_results": {"notes": ["Part of Bi 6p lies far down, among the s bands, which pull its lower mark down to −12.3 eV, and can pull its centre too, which comes out at −4.42 eV, so neither is given as a value.", "The remaining notes are on the crystal's structure and ground state.", "The crystal lies 101 meV per atom above another structure of this formula, one from our own calculations in space group P3_121."]}, "run_times": {"this_property": ["Our DFT code, r²SCAN+rVV10 single point with density of states (4 atoms, 7×7×7 k-mesh, 16×16×16 k-mesh for the density of states): 11 s on 16 vCPUs (AMD EPYC)."]}}